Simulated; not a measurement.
{"formula": "CaMgSi", "space_group": "F-43m", "property": "band gap", "method": {"name": "HSE06, without phonons or spin–orbit coupling, but for the values that name the coupling", "program": "dft", "known_error": "In our tests on 150 semiconductors to which it gave 1 to 4 eV, HSE06 missed the measured gap by 0.3 eV on average, and was up to about 1 eV too narrow in ionic ones."}, "notes": ["HSE06's band edges were sought on its k-mesh, at points where the ground state's bands lie at or near their edges, and where its own levels pointed to a narrower gap. So a place that symmetry doesn't fix is usually taken from those bands, and is only rough.", "Coordinates of k are in the reciprocal axes of the conventional cell."], "structure": {"cell": {"a": 6.736}, "sites": [["Ca", "4a", 0, 0, 0], ["Mg", "4b", 0.5, 0.5, 0.5], ["Si", "4c", 0.25, 0.25, 0.25]], "relaxed_in": "r²SCAN", "starting_structure": "a calculated one from the Open Quantum Materials Database"}, "values": {"band_gap_eV": 1.08, "gap_type": "indirect", "valence_top_at": "near k = (0.22, 0.22, 0)", "conduction_bottom_at": "X", "least_direct_gap_eV": 1.69, "least_direct_gap_at": "X", "band_gap_with_spin_orbit_eV": 1.08}, "measured": ["Measured on CaMgSi (Pnma): band gap 0.26 eV (photoemission)."], "ground_state": {"method": "r²SCAN", "program": "dft", "energy_above_hull_meV_per_atom": 91, "band_gap_eV": 0.9, "magnetic_order": "none"}, "notes_on_the_results": {"notes": ["Spin–orbit coupling doesn't change the gap in r²SCAN on this structure, and so is taken not to change HSE06's.", "The remaining notes are on the crystal's structure and ground state.", "The crystal lies 91 meV per atom above another structure of this formula, a measured one (COD 4000954) in space group Pnma."]}, "run_times": {"this_property": ["HSE06 single point with band energies (3 atoms, 6×6×6 k-mesh, bands at 1 k-point): 10 s on 16 vCPUs (Intel Xeon).", "r²SCAN+SOC single point with band energies (3 atoms, 6×6×6 k-mesh, with a search for the band edges over many further k-points): 13 s on 4 vCPUs (Intel Xeon).", "Together these used 3.5 vCPU-minutes.", "Of these, the runs added for a study of the band edges with spin–orbit coupling (methods run: r²SCAN+SOC) used 52 vCPU-seconds.", "A calculation may also rest on runs that weren't added for it."]}}